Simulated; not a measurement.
{"material": "amorphous SiO₂/largely crystalline HfO₂ with an oxide layer of 75% Al and 25% B", "family": "dipole layers between amorphous silica and largely crystalline hafnia", "design": {"dopant": "Al", "codopant": "B", "share": 25}, "added_cations_1e14_per_cm2": {"Al": 5.44, "B": 1.81}, "method": "Learned potentials made this structure. NEP89 quenched the two films, and PET-MAD relaxed them, and then, with every mass set to 25 u, melted the middle of the stack at 5000 K, held it at 3200 K for 4.5 ps, cooled it to 1400 K in 9 ps and then to 100 K, and relaxed it. r²SCAN at 500 eV (PAW, Γ point, dipole correction) then relaxed it for up to 12 steps, towards 0.12 eV/Å. Atoms tagged 0 stayed where the potentials put them, and those tagged 2 moved as one body. The undoped stacks' and crystalline oxides' values were calculated beforehand in the DFT code, with the same PAW files. A threshold shift is the vacuum step of a blank, which is the same stack with a layer of HfO₂, less this stack's.", "check_against_measurements": "This method missed its check: for six elements, differences between mean shifts were 0.32 V off, where 0.25 was allowed and predicting no change gives 0.44. That supports a large change's direction, and not its size. The other quantities are unchecked. Measured with Al alone, in other stacks: +40 mV for each 10¹⁴/cm² (Suarez-Segovia et al., IEEE Electron Device Letters), and +0.12 V for 0.56 nm of its oxide (Zheng et al., IEEE Transactions on Electron Devices, 2022). No measured shift was compared for B.", "limits": "There is no silicon channel, gate metal or fixed charge, and the layer was put at the interface by hand. The potentials have no explicit long-range electrostatics. PET-MAD's energies favour large dipoles more than r²SCAN's do, so it probably exaggerates differences between layers. The slab's free faces can set its gap. The melt's height is fixed by an assumed volume for each oxide, which the added thickness mostly repeats.", "note": "This is one small glass. Its step scatters from glass to glass by 0.6 to 1.2 V, depending on the layer, so only the mean of many is a prediction. A state's shares are as the DFT code divides it among the atoms, and another division would give other shares.", "zero_of_the_shifts": "The blank only adds HfO₂ to HfO₂, which should shift nothing, yet its vacuum step lies 0.26 ± 0.05 V from that of the stack with no layer, for an unknown cause. So the zero of these shifts is unsure by about that much, and those from the blank were mostly more negative than the measured ones.", "threshold_shift_of_all_cells_V": {"mean": 0.13, "standard_error": 0.077, "cells": 128, "mean_from_the_stack_with_no_layer": 0.394}, "r2SCAN": {"vacuum_step_hafnia_less_silica_eV": -1.543, "slab_gap_eV": 3.484, "highest_filled_state_shares": {"O": 0.95, "Si": 0.0, "Hf": 0.05, "B": 0.0, "Al": 0.0}, "lowest_empty_state_shares": {"O": 0.4, "Si": 0.0, "Hf": 0.6, "B": 0.0, "Al": 0.0}, "threshold_shift_V": -0.401, "largest_force_left_eV_per_angstrom": 0.073, "dopants": {"Al": {"effective_coordination_number": 3.89, "oxygen_bond_angstrom": 1.767, "share_of_its_oxygens_on_Si": 0.43, "share_of_its_oxygens_on_Hf": 0.62}, "B": {"effective_coordination_number": 2.93, "oxygen_bond_angstrom": 1.37, "share_of_its_oxygens_on_Si": 0.0, "share_of_its_oxygens_on_Hf": 0.83}}, "Si_O_Si_bridges": 43, "oxygens_on_one_Si": 10, "O_O_bonds": 0}, "structure_from_the_learned_potentials": {"cell_angstrom": [10.5, 10.5, 29.0], "elements": "O O O O O Si Si O Si Si Si Si O O O O O O Si O O O Si O Si Si O Si Si O O O O O O Si O O O O Si O O O O Si Si Si O O O Si Si Si O O O O O O O Si O O O Si O O Si Si O O Hf Hf O Hf Hf O Hf O O O O O Hf O O O O Hf O O Hf Hf Hf Hf Hf O Hf O O Hf Hf O O O O O O O O Hf O O Hf O Hf O O O O O Hf O O Hf O O O O O Hf O O O O Hf O Hf O O O Hf O O O O O B O O Al O Al O O Al B O O O Al Al Al", "tags": "11100010101011010011110001001100010111001110101101010011110111000111000021212112221112111112212111112221211122222222222121111112212221112112122211111111111111111111", "positions_angstrom": [[7.479, 0.743, 10.166], [1.3, 7.836, 10.0], [8.701, 8.375, 12.519], [3.056, 2.138, 5.556], [9.836, 2.84, 7.848], [6.588, 8.017, 8.805], [9.288, 6.865, 12.491], [6.633, 6.939, 7.601], [2.802, 8.243, 9.6], [5.746, 5.693, 7.113], [5.657, 3.79, 12.515], [9.728, 3.36, 6.294], [9.108, 0.484, 12.888], [5.721, 9.845, 17.3], [7.892, 8.933, 8.651], [2.542, 0.369, 11.071], [4.562, 0.267, 6.723], [6.863, 2.815, 7.788], [6.422, 6.45, 11.744], [2.456, 2.984, 11.024], [6.305, 2.31, 12.267], [6.496, 7.33, 10.351], [1.737, 2.535, 6.389], [1.404, 1.349, 7.466], [3.181, 6.99, 6.969], [0.922, 6.272, 10.234], [0.522, 5.616, 8.798], [4.098, 9.515, 7.59], [9.694, 9.616, 12.217], [3.755, 9.837, 13.167], [2.936, 9.624, 8.741], [5.341, 8.984, 8.479], [10.031, 4.957, 6.419], [9.6, 9.758, 10.609], [1.696, 6.51, 6.567], [1.587, 1.642, 11.172], [3.691, 8.504, 10.922], [3.944, 6.099, 17.816], [3.284, 7.019, 8.603], [5.412, 4.876, 8.474], [3.784, 9.984, 11.6], [0.508, 1.666, 9.971], [6.04, 4.904, 11.404], [1.871, 3.975, 7.158], [4.054, 4.07, 12.67], [6.883, 3.196, 6.194], [10.119, 1.538, 13.605], [2.573, 4.32, 11.92], [3.531, 8.483, 6.467], [9.438, 3.043, 13.736], [0.426, 2.668, 5.434], [4.162, 7.118, 14.062], [5.512, 3.273, 8.589], [0.095, 1.511, 8.421], [10.112, 6.311, 11.198], [7.851, 6.12, 12.5], [2.254, 5.545, 10.873], [10.376, 1.012, 15.118], [6.562, 4.777, 6.064], [5.174, 0.177, 11.134], [0.897, 1.656, 12.637], [8.553, 10.196, 9.467], [9.449, 0.382, 8.323], [4.343, 6.039, 6.388], [8.344, 2.953, 5.586], [6.176, 1.392, 10.889], [5.505, 2.578, 10.011], [5.348, 6.945, 12.933], [0.892, 5.282, 7.259], [4.426, 1.811, 6.347], [4.299, 2.592, 7.77], [5.72, 2.302, 5.498], [7.319, 1.827, 23.136], [0.211, 3.502, 19.279], [2.066, 0.684, 23.556], [8.281, 5.946, 17.143], [3.818, 1.834, 23.136], [6.922, 1.402, 18.527], [0.081, 0.296, 19.144], [2.063, 5.937, 23.564], [0.316, 3.087, 21.557], [9.066, 8.377, 23.505], [5.264, 0.846, 15.08], [1.314, 7.039, 18.76], [3.875, 10.253, 19.163], [5.571, 0.683, 23.559], [6.449, 4.116, 14.018], [4.159, 5.727, 15.085], [10.488, 2.39, 17.393], [7.48, 3.101, 19.479], [9.045, 4.356, 20.032], [0.314, 5.612, 21.749], [3.814, 7.087, 23.134], [1.904, 1.999, 16.76], [9.067, 9.745, 22.027], [5.37, 7.84, 17.145], [7.422, 9.793, 18.735], [7.818, 2.135, 15.87], [3.626, 3.227, 19.275], [7.104, 7.805, 18.124], [9.064, 5.935, 23.566], [0.316, 1.83, 23.137], [5.568, 9.748, 22.031], [5.486, 3.845, 19.796], [5.566, 5.939, 23.563], [2.029, 9.955, 19.903], [9.716, 7.272, 17.64], [2.855, 3.74, 17.421], [7.319, 0.362, 21.738], [5.566, 3.126, 23.511], [9.067, 3.122, 23.519], [2.065, 9.751, 22.027], [2.063, 8.378, 23.5], [0.315, 8.338, 21.547], [7.317, 7.084, 23.136], [0.315, 0.365, 21.741], [9.066, 4.494, 22.044], [7.326, 3.085, 21.558], [5.562, 8.38, 23.506], [1.79, 2.086, 19.201], [3.817, 8.339, 21.547], [8.885, 4.862, 15.489], [0.449, 4.698, 14.672], [1.526, 5.84, 15.827], [1.441, 4.518, 13.018], [5.884, 1.633, 16.709], [8.979, 0.012, 17.558], [7.321, 8.334, 21.549], [3.815, 5.612, 21.75], [9.426, 1.909, 19.592], [3.82, 0.365, 21.743], [5.566, 4.5, 22.041], [2.068, 3.125, 23.511], [5.341, 3.504, 16.439], [7.581, 4.375, 17.984], [1.222, 8.768, 15.579], [0.314, 7.086, 23.133], [2.275, 4.701, 19.877], [3.018, 6.768, 19.487], [9.065, 0.678, 23.557], [9.106, 9.682, 19.904], [7.318, 5.611, 21.75], [2.063, 4.498, 22.04], [3.818, 3.087, 21.554], [4.577, 8.314, 15.199], [1.193, 10.446, 17.386], [6.492, 6.284, 16.142], [5.646, 9.929, 19.947], [0.2, 6.496, 18.133], [0.615, 9.177, 12.816], [10.307, 6.691, 13.783], [9.315, 1.342, 16.477], [10.496, 5.135, 18.039], [2.994, 5.261, 16.503], [2.679, 7.289, 13.567], [4.086, 1.489, 18.103], [5.666, 4.875, 15.469], [1.636, 9.855, 16.196], [2.72, 0.164, 15.748], [1.551, 3.138, 15.267], [3.863, 8.382, 18.502], [8.054, 3.477, 14.716], [4.136, 10.105, 14.786], [1.135, 7.994, 14.005]]}, "structure_after_r2SCAN": {"cell_angstrom": [10.5, 10.5, 29.0], "elements": "O O O O O Si Si O Si Si Si Si O O O O O O Si O O O Si O Si Si O Si Si O O O O O O Si O O O O Si O O O O Si Si Si O O O Si Si Si O O O O O O O Si O O O Si O O Si Si O O Hf Hf O Hf Hf O Hf O O O O O Hf O O O O Hf O O Hf Hf Hf Hf Hf O Hf O O Hf Hf O O O O O O O O Hf O O Hf O Hf O O O O O Hf O O Hf O O O O O Hf O O O O Hf O Hf O O O Hf O O O O O B O O Al O Al O O Al B O O O Al Al Al", "tags": "11100010101011010011110001001100010111001110101101010011110111000111000021212112221112111112212111112221211122222222222121111112212221112112122211111111111111111111", "positions_angstrom": [[7.494, 0.73, 10.155], [1.294, 7.85, 9.984], [8.686, 8.38, 12.501], [3.056, 2.138, 5.556], [9.836, 2.84, 7.848], [6.588, 8.017, 8.805], [9.274, 6.87, 12.453], [6.633, 6.939, 7.601], [2.799, 8.242, 9.588], [5.746, 5.693, 7.113], [5.664, 3.775, 12.453], [9.728, 3.36, 6.294], [9.115, 0.489, 12.779], [5.673, 9.804, 17.143], [7.892, 8.933, 8.651], [2.58, 0.394, 10.998], [4.562, 0.267, 6.723], [6.863, 2.815, 7.788], [6.423, 6.425, 11.7], [2.46, 3.001, 10.962], [6.332, 2.299, 12.235], [6.5, 7.324, 10.331], [1.737, 2.535, 6.389], [1.404, 1.349, 7.466], [3.181, 6.99, 6.969], [0.922, 6.287, 10.218], [0.522, 5.616, 8.798], [4.098, 9.515, 7.59], [9.697, 9.599, 12.164], [3.68, 9.825, 13.118], [2.936, 9.624, 8.741], [5.341, 8.984, 8.479], [10.031, 4.957, 6.419], [9.616, 9.706, 10.56], [1.696, 6.51, 6.567], [1.61, 1.65, 11.13], [3.701, 8.499, 10.895], [3.914, 6.052, 17.721], [3.284, 7.019, 8.603], [5.412, 4.876, 8.474], [3.785, 9.984, 11.56], [0.492, 1.665, 9.969], [6.064, 4.879, 11.34], [1.871, 3.975, 7.158], [4.064, 4.062, 12.606], [6.883, 3.196, 6.194], [10.123, 1.528, 13.516], [2.581, 4.327, 11.866], [3.531, 8.483, 6.467], [9.432, 3.022, 13.636], [0.426, 2.668, 5.434], [4.136, 7.082, 13.972], [5.512, 3.273, 8.589], [0.095, 1.511, 8.421], [10.1, 6.326, 11.162], [7.846, 6.116, 12.463], [2.262, 5.568, 10.843], [10.337, 0.96, 15.018], [6.562, 4.777, 6.064], [5.202, 0.151, 11.14], [0.935, 1.64, 12.598], [8.558, 10.185, 9.453], [9.449, 0.382, 8.323], [4.343, 6.039, 6.388], [8.344, 2.953, 5.586], [6.191, 1.371, 10.872], [5.502, 2.549, 9.998], [5.336, 6.915, 12.866], [0.892, 5.282, 7.259], [4.426, 1.811, 6.347], [4.299, 2.592, 7.77], [5.72, 2.302, 5.498], [7.199, 1.819, 22.973], [0.118, 3.489, 19.146], [1.946, 0.676, 23.393], [8.228, 5.928, 17.037], [3.699, 1.826, 22.973], [6.83, 1.383, 18.39], [-0.02, 0.295, 18.986], [1.943, 5.929, 23.401], [0.196, 3.079, 21.394], [8.946, 8.369, 23.342], [5.293, 0.797, 14.931], [1.275, 6.998, 18.594], [3.742, 10.234, 19.017], [5.451, 0.675, 23.396], [6.444, 4.113, 13.943], [4.13, 5.702, 14.989], [10.431, 2.313, 17.294], [7.386, 3.09, 19.319], [8.936, 4.361, 19.861], [0.194, 5.604, 21.586], [3.694, 7.079, 22.97], [1.865, 1.968, 16.652], [8.947, 9.737, 21.864], [5.324, 7.808, 17.035], [7.325, 9.774, 18.612], [7.781, 2.124, 15.746], [3.542, 3.212, 19.135], [7.041, 7.77, 18.036], [8.944, 5.927, 23.403], [0.196, 1.822, 22.974], [5.448, 9.74, 21.868], [5.391, 3.862, 19.655], [5.446, 5.931, 23.4], [1.908, 9.921, 19.754], [9.691, 7.264, 17.445], [2.762, 3.724, 17.302], [7.199, 0.354, 21.575], [5.446, 3.118, 23.348], [8.947, 3.114, 23.356], [1.946, 9.743, 21.864], [1.943, 8.37, 23.336], [0.195, 8.33, 21.384], [7.197, 7.076, 22.973], [0.195, 0.357, 21.578], [8.946, 4.486, 21.881], [7.206, 3.077, 21.394], [5.442, 8.372, 23.342], [1.71, 2.064, 19.09], [3.697, 8.331, 21.384], [8.856, 4.85, 15.384], [0.427, 4.695, 14.596], [1.51, 5.82, 15.744], [1.446, 4.506, 12.958], [5.832, 1.619, 16.564], [8.889, -0.014, 17.424], [7.201, 8.326, 21.386], [3.695, 5.604, 21.587], [9.312, 1.905, 19.454], [3.7, 0.357, 21.58], [5.446, 4.492, 21.878], [1.948, 3.117, 23.348], [5.231, 3.468, 16.303], [7.491, 4.318, 17.79], [1.269, 8.724, 15.493], [0.194, 7.078, 22.97], [2.178, 4.686, 19.73], [2.959, 6.743, 19.356], [8.945, 0.67, 23.394], [9.005, 9.688, 19.76], [7.198, 5.603, 21.587], [1.943, 4.49, 21.877], [3.698, 3.079, 21.391], [4.542, 8.283, 15.094], [1.15, 10.418, 17.265], [6.452, 6.267, 16.027], [5.52, 9.933, 19.79], [0.158, 6.477, 17.954], [0.612, 9.158, 12.756], [10.299, 6.688, 13.729], [9.258, 1.305, 16.349], [10.416, 5.114, 17.896], [2.976, 5.234, 16.4], [2.661, 7.238, 13.453], [4.004, 1.474, 17.959], [5.635, 4.852, 15.38], [1.639, 9.829, 16.101], [2.727, 0.146, 15.676], [1.469, 3.097, 15.17], [3.803, 8.359, 18.372], [8.047, 3.468, 14.606], [4.134, 10.072, 14.712], [1.142, 7.966, 13.925]]}, "run_times": ["melt and quench of 2 cells with the learned potential PET-MAD, 64 runs (164 atoms): 2,180 to 7,327 s each on 4 vCPUs (AMD EPYC, Intel Xeon).", "r²SCAN relaxation, 128 runs (164 atoms): 112 to 1,046 s each on 16 vCPUs (AMD EPYC, Intel Xeon).", "HSE06 single point, 4 runs (164 atoms): 366 to 703 s each on 16 vCPUs (AMD EPYC)."]}